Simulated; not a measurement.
{"formula": "Y7Cu3", "space_group": "P6_3mc", "property": "relaxed structure and formation energy", "method": {"name": "r²SCAN", "program": "dft", "known_error": "On alloys and other crystals with few anions or none in our tests, it missed measured formation enthalpies by 0.05 eV per atom and volumes by 1.5% on average. Its competing phases and elements may have used any of our builds. Put on one zero, their energies agreed within 0.13 meV per atom in nine of ten, but about one magnetic run in fifty ended in another state."}, "notes": ["A learned potential took the relaxation's first steps, and DFT finished it. No distortion of lower symmetry was looked for, except any that an order of spins or orbitals brings, so the crystal may be unstable against one.", "The hull is built from a list of measured and predicted phases of these elements, in the same method. Most of those were relaxed by a learned potential and then loosely by DFT, which in a few left the potential's cell as it was.", "In our tests the cohesive energies of 22 transition metals missed by 0.4 eV per atom on average, and a compound carries its elements' errors in proportion.", "The states at the Fermi level are averaged over about 0.1 eV.", "A label such as Y1 counts that element's sites, in the structure's order.", "The formation energy is relative to hcp Y (ferromagnetic in r²SCAN, unlike the real metal; the moments lower that metal by about 40 meV per Y atom) and fcc Cu.", "Our list of phases has no other structure of this formula, so none was compared.", "r²SCAN can give a metal moments that are too large, or that the real one lacks, and can choose the wrong order."], "values": {"formation_energy_eV_per_atom": -0.115, "energy_above_hull_meV_per_atom": 31, "cohesive_energy_eV_per_atom": 4.17, "band_gap_eV": 0.0, "states_at_fermi_level_per_eV_per_atom": 0.83, "unenhanced_sommerfeld_coefficient_mJ_per_K2_per_mol_of_atoms": 1.96, "density_g_per_cm3": 5.08, "volume_Å3_per_atom": 26.6, "magnetic_order": "ferromagnetic", "kind_of_order_is_decided_in_this_method": true, "net_moment_μB_per_formula_unit": 2.3, "dimensions_of_bonding": 3, "is_polar": true, "nearest_neighbours_Å": {"Y–Cu": 2.84}, "neighbours": {"Y1": "3 Cu at 2.88 Å and 6 Y (3 at 3.53 and 3 at 3.70 Å)", "Y2": "3 Cu (1 at 2.85 and 2 at 2.91 Å) and 11 Y at 3.69 to 3.83 Å [1 more Cu at 3.83 Å]", "Y3": "4 Cu (2 at 2.84 and 2 at 3.48 Å, the nearest two 96° apart) and 11 Y at 3.44 to 3.83 Å", "Cu": "8 Y (6 at 2.84 to 2.91 and 2 at 3.48 Å)"}, "lowest_mixture_of_other_formulas": [{"formula": "YCu", "space_group": "Pnma", "share_of_atoms": 0.6, "formation_energy_eV_per_atom": -0.242, "structure_is_from": "the Materials Project"}, {"formula": "Y", "share_of_atoms": 0.4}], "energy_above_that_mixture_meV_per_atom": 31}, "structure": {"cell": {"a": 9.863, "c": 6.315}, "sites": [["Y", "2b", "1/3", "2/3", 0], ["Y", "6c", 0.1271, 0.8729, 0.1787], ["Y", "6c", 0.46, 0.54, 0.5002], ["Cu", "6c", 0.1901, 0.8099, 0.76]], "relaxed_in": "r²SCAN", "before_relaxation": {"source": "a calculated one from the Alexandria database", "space_group": "P6_3mc", "cell": {"a": 9.865, "c": 6.298}, "sites": [["Y", "2b", "1/3", "2/3", 0], ["Y", "6c", 0.1272, 0.8728, 0.1855], ["Y", "6c", 0.4605, 0.5395, 0.4945], ["Cu", "6c", 0.19, 0.81, 0.7585]]}}, "notes_on_the_results": {"notes": ["The relaxed crystal is itself among the listed phases, one from Alexandria."]}, "run_times": {"relaxation_and_ground_state": ["The learned potential PET-MAD, first guess at the structure, which DFT may not use (20 atoms): 12 s on 4 vCPUs (Intel Xeon).", "r²SCAN single point, 2 runs (20 atoms): 30 s (112 k-points, light settings) and 85 s (36 k-points, spin-polarised) on 4 vCPUs (AMD EPYC).", "r²SCAN single point, 8 runs (spin-polarised): from 28 s (20 atoms, 128 k-points, light settings) to 3.2 min (40 atoms, 56 k-points, light settings) on 16 vCPUs, summing to 12 min.", "r²SCAN relaxation, 2 runs (spin-polarised): 1.8 min (40 atoms, 40 k-points, 5 steps) and 2.0 min (20 atoms, 96 k-points, 6 steps) on 16 vCPUs (AMD EPYC).", "r²SCAN single point with band energies (20 atoms, 200 k-points, bands at 72 k-points, spin-polarised): 1.9 min on 16 vCPUs (AMD EPYC).", "Together these used 4.8 vCPU-hours."]}}